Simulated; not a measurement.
{"formula": "Rb2PaI5F", "space_group": "I4mm", "property": "magnetic ground state among collinear orders", "method": {"name": "r²SCAN+rVV10", "program": "dft", "known_error": "On compounds of Ce, Yb and the actinides in our tests, it told rightly whether a magnet has a net moment or is an antiferromagnet in 29 of 41, and gave moments to 30 of 43 that have no magnetic order. Its competing phases and elements may have used any of our builds. Put on one zero, their energies agreed within 0.13 meV per atom in nine of ten, but about one magnetic run in fifty ended in another state."}, "notes": ["The moments are spins alone, and a site's is that within a sphere whose radius is about 0.4 of its atom's shortest bond.", "The values with spin–orbit coupling rest on a further run, with no atom moved and the spins started along c. All the others leave it out.", "Few compounds of Pa have been made, so a missing competing phase is likelier than usual.", "A partly filled 5f shell has several states in r²SCAN, and a calculation can end in one that is up to 0.1 eV per atom above the lowest, with another gap and another ranking of the magnetic orders.", "The moments on protactinium are the spins alone, without the orbital moment, which opposes the spin and is usually as large or larger. The real moments on protactinium, and their order, may be quite different, or they may vanish.", "r²SCAN puts the filled 5f levels of protactinium too high and the empty ones too low, so the real gap may be much wider than r²SCAN's, as it was by 1.5 to 2 eV in our tests of three dioxides.", "With spin–orbit coupling a gap in r²SCAN+rVV10 is usually too narrow, so it needn't be nearer the real one than the gap without."], "caution": "Some of these results are doubtful; see the notes after them.", "values": {"magnetic_order": "antiferromagnetic", "kind_of_order_is_decided_in_this_method": false, "net_moment_μB_per_formula_unit": 0.0, "site_moments_μB": {"Pa": [0.77, -0.77]}, "with_spin_orbit": {"sizes_of_spin_moments_μB": {"Pa": 0.71}}, "without_it_on_the_same_k_points": {"sizes_of_spin_moments_μB": {"Pa": 0.77}}, "list_of_orders": [{"order": "the ground state's order (spins opposed in all of the Pa–Pa pairs at 8.05 Å)", "energy_meV_per_magnetic_atom": -0.4}, {"order": "spins opposed in half of the Pa–Pa pairs at 8.05 Å", "energy_meV_per_magnetic_atom": -0.3}, {"order": "parallel spins", "energy_meV_per_magnetic_atom": 0}, {"order": "no moments", "energy_meV_per_magnetic_atom": 598}]}, "structure": {"cell": {"a": 8.548, "c": 10.623}, "sites": [["Rb", "4b", 0, 0.5, 0], ["Pa", "2a", 0, 0, 0.2402], ["I", "2a", 0, 0, 0.5208], ["I", "8c", 0.253, 0.253, 0.2535], ["F", "2a", 0, 0, 0.0463]], "relaxed_in": "r²SCAN+rVV10", "starting_structure": "a calculated one from the Alexandria database"}, "ground_state": {"method": "r²SCAN+rVV10", "program": "dft", "energy_above_hull_meV_per_atom": 68}, "notes_on_the_results": {"notes": ["By their coarse meshes of k-points, the list's energies can be several meV off.", "The magnetic order is undecided, since the lowest states are too close to rank with confidence. One of them has a net moment of 1.0 μB per formula unit, and the values are for another. Spins are opposed in all of the Pa–Pa pairs at 8.05 Å and in none at 8.55 Å. The spins form alternating (001) layers, 5.3 Å apart. With its spins parallel, the net moment is 1.00 μB per formula unit, which counts the spin outside the spheres too. The spins lie 8.0 Å or more apart and hardly couple, so they would be paramagnetic at all but the lowest temperatures.", "This is the lowest state found from four collinear starts. The list's distances and energies, per Pa, are from rougher runs with fewer k-points, on the structure relaxed from parallel spins. With the full k-points, and relaxed only where that promised a gain, this state lies 0.4 meV per Pa below parallel spins. Relaxing this order promised next to no gain, so its structure is the one to which the parallel start relaxed. In the rougher runs, an opposed order at −0.3 meV per Pa has a gap in r²SCAN+rVV10 that is 0.06 eV wider than parallel spins'. In the list, the state at +598 is a metal."]}}